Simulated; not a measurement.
{"formula": "Fe2Ni6Ir", "space_group": "C2/m", "property": "electric field gradients and quadrupole couplings", "method": {"name": "r²SCAN", "program": "our DFT code", "known_error": "These runs use our DFT code's usual PAW data, as the ground state did."}, "notes": ["The gradients are for atoms at rest. Vzz is the tensor's principal value of largest size. A coupling is the size of eQVzz/h, for the isotope's tabulated quadrupole moment Q (Stone, IAEA, INDC(NDS)-0833, 2021). A site's number counts its element's sites in the structure's order.", "Spin–orbit coupling is left out, which can move the gradients at and beside Ir. In our tests it moved some heavy elements' by next to nothing, and Bi's in Bi₂Se₃ by over half.", "The gradients are those of the magnetic state, whose order, uneven filling of the orbitals or slight distortion can give a site a gradient or an asymmetry that the structure's symmetry forbids. Where it makes a site's atoms differ, the largest is given. An NQR line leaves out the hyperfine field of that order, which would split it.", "The remaining notes are on the crystal's structure and ground state.", "r²SCAN puts the magnetic metals Cr, Fe and Co too low in energy beside many of their compounds, so one that has been made can seem unstable, most of all where that element is among its competing phases.", "r²SCAN can give a metal moments that are too large, or that the real one lacks, and can choose the wrong order."], "caution": "Some of these results are doubtful; see the notes after them.", "values": {"sites": {"Fe": {"Vzz_1e21_V_per_m2": 1.52, "asymmetry": 0.43}, "Ni1": {"Vzz_1e21_V_per_m2": -1.37, "asymmetry": 0.83, "isotope": "61Ni", "quadrupole_coupling_size_MHz": 5.38, "highest_NQR_line_MHz": 2.98}, "Ni2": {"Vzz_1e21_V_per_m2": -2.17, "asymmetry": 0.02, "isotope": "61Ni", "quadrupole_coupling_size_MHz": 8.5, "highest_NQR_line_MHz": 4.25}, "Ni3": {"Vzz_1e21_V_per_m2": 1.71, "asymmetry": 0.87, "isotope": "61Ni", "quadrupole_coupling_size_MHz": 6.69, "highest_NQR_line_MHz": 3.74}, "Ir": {"Vzz_1e21_V_per_m2": -3.3, "asymmetry": 0.99, "isotope": "191Ir", "quadrupole_coupling_size_MHz": 65.2, "highest_NQR_line_MHz": 37.6}}}, "structure": {"cell": {"a": 10.741, "b": 3.547, "c": 5.653, "beta": 108.43}, "sites": [["Fe", "4i", 0.4396, 0, 0.6627], ["Ni", "4i", 0.1122, 0, 0.6637], ["Ni", "4i", 0.2247, 0, 0.3341], ["Ni", "4i", 0.3286, 0, 0.9967], ["Ir", "2a", 0, 0, 0]], "relaxed_in": "r²SCAN", "starting_structure": "a calculated one from the Alexandria database"}, "ground_state": {"method": "r²SCAN", "program": "our DFT code", "energy_above_hull_meV_per_atom": 53, "magnetic_order": "ferromagnetic"}, "notes_on_the_results": {"notes": ["By Löwdin's projections in our DFT code, Ir's d orbitals hold 8.20 electrons, and dxy + dx²−y² − (dxz + dyz)/2 − dz² is +0.01, with z along the axis of Vzz. These counts move charge from anions to cations, so they compare only between sites with like neighbours, and to about 0.03 electron. A positive imbalance makes Vzz more positive, but uneven p orbitals, which aren't counted, often outweigh it.", "The gradient at Ir is less sure than the known error says.", "The gradient at Ni1, Ni2 and Ni3 is less sure than the known error says. In our repeats of gradients over 0.3 × 10²¹ V/m² that passed our other checks, our DFT code's and VASP's sizes differed by over a quarter at 17 of 48 sites of Ni, against 4% of the sites of most other elements.", "At Fe, Ni1, Ni2 and Ni3, a coarser mesh of k-points may change the gradient by up to a quarter, or by 0.04 × 10²¹ V/m² where it is small.", "Where the asymmetry is near 1, Vzz's sign and axis say little."]}, "run_times": {"this_property": ["Our DFT code, r²SCAN single point with electric field gradients (9 atoms, 4,500 k-points, spin-polarised): 2.6 min on 16 vCPUs (Intel Xeon).", "Our DFT code, r²SCAN single point with electric field gradients on a coarser k-mesh as a check (9 atoms, 1,760 k-points, spin-polarised): 2.1 min on 16 vCPUs (Intel Xeon).", "Our DFT code, r²SCAN single point (9 atoms, 972 k-points, spin-polarised): 61 s on 16 vCPUs (AMD EPYC).", "Together these used 93 vCPU-minutes."]}}